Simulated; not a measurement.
{"formula": "Ba3MgSi2", "space_group": "Ibam", "property": "refractive index and optical absorption", "method": {"name": "r²SCAN by independent particles, moved to HSE06's gap, without excitons, local fields, phonons or spin–orbit coupling", "program": "dft", "known_error": "In our tests on 54 crystals with direct gaps over 1.2 eV, it missed the refractive index measured below the gap by 3% on average, while Abbe numbers were about a quarter too high, and absorption near the edge was often only half the measured."}, "caution": "The crystal's structure or ground state is in some doubt; see the notes after the results.", "structure": {"cell": {"a": 7.806, "b": 15.335, "c": 6.966}, "sites": [["Ba", "4a", 0, 0, 0.25], ["Ba", "8j", 0.1877, 0.3197, 0], ["Mg", "4b", 0.5, 0, 0.25], ["Si", "8j", 0.207, 0.6067, 0]], "relaxed_in": "r²SCAN", "starting_structure": "a calculated one from the Alexandria database"}, "values": {"refractive_index_at_long_wavelengths": 3.98, "electronic_permittivity": 15.8, "refractive_index_at_589_nm": 4.19, "refractive_index_at_589_nm_by_polarisation": {"along a": 4.76, "along b": 3.79, "along c": 4.0}, "birefringence_at_long_wavelengths": 0.575, "birefringence_at_589_nm": 0.967, "abbe_number": null, "onset_of_direct_absorption_at_1_per_μm_eV": 0.66, "onset_above_band_gap_eV": 0.2, "onset_of_direct_absorption_at_10_per_μm_eV": 1.17, "direct_absorption_at_589_nm_per_μm": 65, "efficiency_of_an_ideal_solar_cell_0.5_μm_thick_by_direct_absorption_percent": 11.3}, "ground_state": {"method": "r²SCAN", "program": "dft", "energy_above_hull_meV_per_atom": 77, "magnetic_order": "none"}, "notes_on_the_results": {"notes": ["Every transition is moved up by 0.21 eV, which makes the least direct gap 0.45 eV, as in HSE06. That is also its band gap.", "The transition across r²SCAN's least direct gap, at Γ, is weak: its Kane energy 2|p|²/m is 0.37 eV, as a mean over polarisations (0.00 along a, 0.00 along b and 1.1 along c). The first transition at that point whose mean Kane energy is 1 eV or more lies 1.08 eV higher.", "Some polarisation reaches 1 per μm at 0.47 eV, and at 0.99 eV all of them do, a spread of 0.52 eV. By axis, it is first reached at 0.79 eV along a, 0.99 eV along b and 0.47 eV along c.", "Up to 7 eV, the mean ε₂, smoothed by 0.1 eV, has a peak of 23 at 2.1 eV.", "Light of 589 nm lies above the direct gap, so the index there is the real part of a complex one, which we haven't tested and which can change fast with the wavelength. The mean index doesn't rise from 656 nm to 486, where it is 4.87 and 3.27, so it has no Abbe number.", "Sunlight (AM1.5G) offers 66.8 mA/cm² above the band gap of 0.45 eV, of which a film 500 nm thick on a mirror, with no reflection at its front, absorbs 61.2. With only the radiative loss of a perfect absorber with that gap, a film's efficiency would be 11.3%.", "The onsets share the error of HSE06's gap. In our tests on 27 semiconductors to which it gave under 1 eV, HSE06 missed the measured gap by 0.2 eV on average.", "The remaining notes are on the crystal's structure and ground state.", "In r²SCAN, a gap as narrow as this crystal's is often half the real one, or less."]}, "run_times": {"this_property": ["HSE06 single point with band energies, 2 runs (12 atoms, 48 k-points): 45 s (bands at 4 k-points) and 47 s (bands at 9 k-points) on 16 vCPUs (AMD EPYC).", "r²SCAN single point with independent-particle optics, 2 runs (12 atoms, 75 k-points): 21 s (1 k-point for the optics, 47 empty bands) and 16 min (102 empty bands, k·p interpolation between the k-points) on 4 vCPUs (AMD EPYC).", "Together these used 92 vCPU-minutes."]}}